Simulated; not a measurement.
{"formula": "CuFeS2", "space_group": "I-42d", "property": "a calculation that gave no result", "of": "each d shell's own U and V, and the gap and moments with them", "method": {"name": "linear response for U and V, starting from the crystal as relaxed in r²SCAN", "program": "dft", "settings": {"element": "Fe"}, "in_general": "U, the repulsion within a d shell, and V, that with the ligands' p shells, come from their occupations' response to shifted levels, self-consistently in PBEsol, on the ground state's structure and magnetic order. A U belongs to its functional and orbitals, here the 2+ ions'. Gaps missed measured ones by 0.7 eV on average. A 3d oxide's valence top can be falsely O p, as in LiCoO₂. The DFT code calculates the states, their responses and each U and V. Our own scripts take means, gaps and orbitals' shares from its outputs, and the middle of any V that it gives only as a range."}, "notes": ["Its times may leave out other runs that it had begun."], "structure": {"cell": {"a": 5.262, "c": 10.398}, "sites": [["Cu", "4a", 0, 0, 0], ["Fe", "4b", 0, 0, 0.5], ["S", "8d", 0.2548, 0.25, 0.125]], "relaxed_in": "r²SCAN", "starting_structure": "a measured one from the Crystallography Open Database"}, "notes_on_the_results": {"notes": ["The linear response did not settle on one U and V."]}, "run_times": {"this_calculation": ["PBEsol+U+V self-consistent Hubbard parameters by DFPT with ground states and bands, with its SCF unconverged (8 atoms, 3×3×3 k-mesh, 9-point q-mesh, spin-polarised): 66 s on 16 vCPUs (Intel Xeon)."]}}